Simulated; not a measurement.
{"formula": "Sr2FeScO5", "space_group": "Cmc2_1", "property": "electric field gradients and quadrupole couplings", "method": {"name": "r²SCAN+U (U = 2.5 eV on Fe)", "program": "dft", "known_error": "In our tests on 74 crystals, none a known magnet or with a U, 83 quadrupole couplings lay typically 10% from the measured ones, but small ones can be far off, and in four salts with nearly degenerate d orbitals Fe's Mössbauer splittings were mostly 1.6 to 3 times too large."}, "notes": ["The gradients are for atoms at rest. Vzz is the tensor's principal value of largest size. A coupling is the size of eQVzz/h, for the isotope's tabulated quadrupole moment Q (Stone, IAEA, INDC(NDS)-0833, 2021). A site's number counts its element's sites in the structure's order.", "The gradients are those of the magnetic state, whose order, uneven filling of the orbitals or slight distortion can give a site a gradient or an asymmetry that the structure's symmetry forbids. Where it makes a site's atoms differ, the largest is given. An NQR line leaves out the hyperfine field of that order, which would split it.", "The remaining notes are on the crystal's structure and ground state.", "In our tests on oxides, the gap in r²SCAN with a U missed measured ones by 0.5 eV on average, and was about as often too wide as too narrow.", "r²SCAN+U can choose the wrong magnetic order, or give one to a crystal that really has none."], "caution": "Some of these results are doubtful; see the notes after them.", "values": {"sites": {"Sr1": {"Vzz_1e21_V_per_m2": -9.44, "asymmetry": 0.16, "isotope": "87Sr", "quadrupole_coupling_size_MHz": 69.6, "highest_NQR_line_MHz": 11.6}, "Sr2": {"Vzz_1e21_V_per_m2": -8.37, "asymmetry": 0.08, "isotope": "87Sr", "quadrupole_coupling_size_MHz": 61.7, "highest_NQR_line_MHz": 10.3}, "Fe": {"Vzz_1e21_V_per_m2": 4.03, "asymmetry": 0.04}, "Sc": {"Vzz_1e21_V_per_m2": -4.13, "asymmetry": 0.49, "Vzz_axis": "along a", "isotope": "45Sc", "quadrupole_coupling_size_MHz": 22.0, "highest_NQR_line_MHz": 4.6}, "O1": {"Vzz_1e21_V_per_m2": 2.53, "asymmetry": 0.64, "isotope": "17O", "quadrupole_coupling_size_MHz": 1.57, "highest_NQR_line_MHz": 0.44}, "O2": {"Vzz_1e21_V_per_m2": 1.98, "asymmetry": 0.41, "isotope": "17O", "quadrupole_coupling_size_MHz": 1.23, "highest_NQR_line_MHz": 0.357}, "O3": {"Vzz_1e21_V_per_m2": 1.25, "asymmetry": 0.85, "isotope": "17O", "quadrupole_coupling_size_MHz": 0.776, "highest_NQR_line_MHz": 0.21}, "O4": {"Vzz_1e21_V_per_m2": 2.88, "asymmetry": 0.89, "isotope": "17O", "quadrupole_coupling_size_MHz": 1.78, "highest_NQR_line_MHz": 0.48}, "O5": {"Vzz_1e21_V_per_m2": 3.83, "asymmetry": 0.28, "isotope": "17O", "quadrupole_coupling_size_MHz": 2.37, "highest_NQR_line_MHz": 0.7}}}, "structure": {"cell": {"a": 3.279, "b": 13.932, "c": 10.551}, "sites": [["Sr", "4a", 0, 0.1182, 0], ["Sr", "4a", 0, 0.135, 0.4235], ["Fe", "4a", 0, 0.4924, 0.2361], ["Sc", "4a", 0, 0.2176, 0.7027], ["O", "4a", 0, 0.0567, 0.6726], ["O", "4a", 0, 0.2853, 0.0714], ["O", "4a", 0, 0.2986, 0.3311], ["O", "4a", 0, 0.3712, 0.7008], ["O", "4a", 0, 0.4991, 0.9124]], "relaxed_in": "r²SCAN+U (U = 2.5 eV on Fe)", "starting_structure": "a calculated one from the Alexandria database"}, "ground_state": {"method": "r²SCAN+U", "program": "dft", "energy_above_hull_meV_per_atom": 49, "magnetic_order": "antiferromagnetic"}, "notes_on_the_results": {"notes": ["Where the asymmetry is near 1, Vzz's sign and axis say little.", "The remaining notes are on the crystal's structure and ground state.", "The crystal's relaxation moved far from the starting structure."]}, "run_times": {"this_property": ["r²SCAN+U single point with electric field gradients (36 atoms, 90 k-points, spin-polarised): 77 s on 16 vCPUs (AMD EPYC)."]}}